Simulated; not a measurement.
{"conductor": "PtSi (MnP type)", "space_group": "Pnma (62)", "shape": "a free-standing wire along [010]", "atoms_in_the_bare_cut's_repeat": "Pt2Si2", "nominal_diameter_nm_at_r²SCAN's_lattice": 0.46, "series": ["The wires of PtSi (MnP type) along [010]"], "about": "The ballistic conductance counts the channels that are open along the current, with the atoms at rest. It's the most that this perfect periodic structure could pass, with ideal contacts, and isn't a resistivity: a real line conducts far less once it's longer than a mean free path, and roughness can scatter its surface's states most.", "method": "Plane-wave PAW DFT in VASP, in r²SCAN, PBEsol, RPBE and PBEsol+SOC, at 450 eV, with the datasets Si and Pt, about 11 Å of vacuum and no dipole correction. The structure is r²SCAN's, and in PBEsol and RPBE it's scaled evenly to that method's own bulk volume, without being relaxed again. PBEsol+SOC adds spin–orbit coupling to PBEsol's converged potential, without further self-consistency. The self-consistent run, which gives the work function, has a Gaussian smearing of 0.06 eV, and k-points that span 60 Å or more. In its fixed potential we took the bands and their slopes at 78 k-points in r²SCAN, on a mesh that is 5 times as fine near the Fermi level. Our own script then continued each level linearly across its cell of that mesh, found the chemical potential at 300 K, and averaged the number of open channels over the electrons' energies. The bulk's values are calculated likewise, along the same direction. The nominal diameter and cross-section are those of a cylinder that holds the conductor's atoms at the bulk's mean volume for an atom. The excess energy is at 0 K, over as much of the bulk crystal as its atoms make. 1 fΩ m² is 10⁻¹⁵ Ω m², and one quantum is 77.5 µS.", "structure_found_by": "Of the round cuts of about this diameter through the crystal, we took the one that breaks the fewest bonds for its girth and keeps near the formula, by a count of bonds and not by DFT. It keeps r²SCAN's bulk lattice along its axis, in the shortest repeat. PBEsol relaxed all its atoms, both as cut and from a shaken start with no symmetry. The shaken one ended no lower, to within 4 meV, so r²SCAN then relaxed the other. Longer repeats and other packings weren't searched, so it needn't be the lowest form, and a real wire might reconstruct or break up. r²SCAN's relaxation has 0.1 eV of smearing, and k-points that span 80 Å or more. With those it also tried a start with parallel moments and one with mixed signs. The cell is 0.027 eV lower with moments, so it was relaxed again with them, and the other methods start from those. Each method's final run also started from larger moments, whose state is taken, with no further relaxation, if it's over 3 meV lower. r²SCAN was also searched again with its final run's settings, from parallel and mixed moments, and the lowest settled state is taken if it's over 3 meV lower, in that method alone and with no further relaxation. Another magnetic order may be lower still.", "tests": "Our sums gave free electrons' exact conductance within 1% in one, two and three dimensions, but they can miscount at a node or a small gap, usually upwards, unless the mesh there is very fine. Several metals' bulk conductances are within about 1% of those that a second code, our DFT code, gave by another method, and CoSi's and CuAl2's within 3%. A finer mesh moved most tested bulks' by at most about 1%. In six wires, of Cu, Ru, Mo, NiAl, CoSi and NbAs, a cutoff of 600 eV, 5 Å more vacuum or denser k-points in the self-consistent run moved r²SCAN's conductance by at most 1.3%, its excess energy by 0.2% and its work function by 0.09 eV (2%). Two other settings matter more. ", "lab_check": "The conductance hasn't been checked against measurements. The work functions missed our check, on 24 clean faces of ten elements, in films of 1.5 nm or more, against Derry, Kern and Worth's recommended values (as arXiv:1902.07811 quotes them). On average r²SCAN's were 0.28 eV (5.9%) off, PBEsol's 0.20 eV (4.2%) and RPBE's 0.41 eV (8.7%), mostly too low, where our mark was 5%. Their changes between faces were 38 to 43% off, against a mark of 35%, though about 89% had the right sign.", "doubts": ["Some of these results are doubtful; see the notes after them."], "results": {"r²SCAN": {"ballistic_conductance_along": {"[010]": {"in_quanta_of_2e2_over_h": 2.73, "per_area_of_the_cross_section_per_fOhm_m2": 1.27, "the_bulk's_per_fOhm_m2": 0.429, "over_the_bulk's": 2.95, "quanta_with_the_chemical_potential_shifted_by_eV": {"-0.2": 1.83, "-0.1": 1.96, "+0.1": 3.05, "+0.2": 3.43}, "percent_in_the_up_spin": 55, "conductivity_over_the_bulk's_if_all_states_had_one_lifetime": 2.8}}, "density_of_states_at_the_chemical_potential_per_eV_and_atom_of_the_conductor": 0.735, "the_bulk's_density_of_states": 0.222, "work_function_eV": 4.42, "excess_energy_eV_per_atom": 1.364, "excess_energy_per_nominal_surface_J_m2": 1.67, "moments_in_the_atoms'_spheres_muB": {"least": 0.15, "most": 0.21, "sum": 0.72}}, "PBEsol": {"lengths_scaled_by": 0.9954, "ballistic_conductance_along": {"[010]": {"in_quanta_of_2e2_over_h": 4.51, "per_area_of_the_cross_section_per_fOhm_m2": 2.11, "the_bulk's_per_fOhm_m2": 0.434, "over_the_bulk's": 4.86, "quanta_with_the_chemical_potential_shifted_by_eV": {"-0.2": 3.1, "-0.1": 3.89, "+0.1": 4.94, "+0.2": 4.04}, "conductivity_over_the_bulk's_if_all_states_had_one_lifetime": 3.36}}, "density_of_states_at_the_chemical_potential_per_eV_and_atom_of_the_conductor": 1.7, "the_bulk's_density_of_states": 0.233, "work_function_eV": 4.36, "excess_energy_eV_per_atom": 1.498, "excess_energy_per_nominal_surface_J_m2": 1.85, "moments_in_the_atoms'_spheres_muB": "none", "another_state_of_the_spins": {"from": "larger starting moments", "the_cell's_energy_over_the_state_above_eV": 0.0, "moments_muB": {"least": 0.1, "most": 0.16, "sum": 0.52}}}, "RPBE": {"lengths_scaled_by": 1.0107, "ballistic_conductance_along": {"[010]": {"in_quanta_of_2e2_over_h": 2.96, "per_area_of_the_cross_section_per_fOhm_m2": 1.35, "the_bulk's_per_fOhm_m2": 0.425, "over_the_bulk's": 3.16, "quanta_with_the_chemical_potential_shifted_by_eV": {"-0.2": 2.49, "-0.1": 2.55, "+0.1": 3.29, "+0.2": 3.5}, "percent_in_the_up_spin": 50, "conductivity_over_the_bulk's_if_all_states_had_one_lifetime": 2.61}}, "density_of_states_at_the_chemical_potential_per_eV_and_atom_of_the_conductor": 0.929, "the_bulk's_density_of_states": 0.243, "work_function_eV": 4.28, "excess_energy_eV_per_atom": 1.053, "excess_energy_per_nominal_surface_J_m2": 1.26, "moments_in_the_atoms'_spheres_muB": {"least": 0.12, "most": 0.18, "sum": 0.6}}, "PBEsol+SOC": {"lengths_scaled_by": 0.9954, "ballistic_conductance_along": {"[010]": {"in_quanta_of_2e2_over_h": 4.22, "per_area_of_the_cross_section_per_fOhm_m2": 1.97, "the_bulk's_per_fOhm_m2": 0.407, "over_the_bulk's": 4.85, "quanta_with_the_chemical_potential_shifted_by_eV": {"-0.2": 3.27, "-0.1": 3.98, "+0.1": 4.91, "+0.2": 4.4}, "conductivity_over_the_bulk's_if_all_states_had_one_lifetime": 3.78}}, "density_of_states_at_the_chemical_potential_per_eV_and_atom_of_the_conductor": 1.28, "the_bulk's_density_of_states": 0.242}}, "agreement_on_the_conductance_per_area": {"[010]": {"range_across_methods_as_percent_of_their_mean": 51, "it_is": "above the bulk's in every method"}}, "inside_the_wire": {"about": "In r²SCAN. The shares of the conductance along [010] weigh each state by its projections on the atoms' spheres, which favour d orbitals.", "a_bond_joins_atoms_of_the_ideal_cut_within_A": 2.9, "percent_of_the_bulk's_bonds_lost": 50, "mean_change_in_a_bond's_length_percent": -4.1, "widest_distance_across_between_nuclei_A": 3.1, "percent_of_atoms_that_lost_a_bond": 100, "percent_of_the_conductance_on_those": 100}, "structure_in_r²SCAN": {"repeat_A": [[3.6133, 0.0, 0.0]], "currents'_directions": {"[010]": [1.0, 0.0, 0.0]}, "atoms_A": [["Si", 0.903, 4.681, 5.783], ["Pt", 2.71, 3.652, 4.777], ["Si", 2.71, 2.619, 6.861], ["Pt", 0.903, 3.648, 7.867]], "their_moments_muB": [0.14, 0.19, 0.14, 0.19]}, "notes_on_the_results": {"doubts": ["The density hadn't fully settled in the relaxation's last step, so the structure and the moments that are listed with it are less sure.", "It has moments in r²SCAN, unlike the bulk in these runs. r²SCAN tends to overestimate a metal's moments, so they may be too large or spurious.", "The methods differ by over half on the largest moment, which is part of their spread.", "Its moments gain only 27 meV, on few k-points, and weren't checked on denser ones, which removed some such gains in other wires.", "In PBEsol two starts ended in different states of the spins. "]}, "run_times": ["r²SCAN relaxation of a bulk crystal, in VASP, 2 runs (8 atoms): 146 to 396 s each on 16 vCPUs (AMD EPYC).", "r²SCAN bands of a bulk crystal, in VASP (8 atoms): 696 s on 32 vCPUs (AMD EPYC).", "PBEsol relaxation of a bulk crystal, in VASP, 2 runs (8 atoms): 35 to 185 s each on 16 vCPUs (Intel Xeon).", "PBEsol bands of a bulk crystal, in VASP (8 atoms): 383 s on 32 vCPUs (Intel Xeon).", "RPBE relaxation of a bulk crystal, in VASP, 2 runs (8 atoms): 37 to 181 s each on 16 vCPUs (AMD EPYC, Intel Xeon).", "RPBE bands of a bulk crystal, in VASP (8 atoms): 431 s on 32 vCPUs (AMD EPYC).", "PBEsol bands with spin–orbit coupling of a bulk crystal, in VASP (8 atoms): 1,578 s on 32 vCPUs (AMD EPYC).", "PBEsol relaxation of a wire, in VASP, 2 runs (4 atoms): 32 to 43 s each on 16 vCPUs (AMD EPYC).", "r²SCAN relaxation of a wire, in VASP, 2 runs (4 atoms): 65 to 205 s each on 16 vCPUs (AMD EPYC, Intel Xeon).", "r²SCAN single point of a wire, in VASP, 5 runs (4 atoms): 142 to 281 s each on 16 vCPUs (AMD EPYC).", "r²SCAN relaxation of a wire, in VASP, which ended unfinished, 2 runs (4 atoms): 344 to 365 s each on 16 vCPUs (AMD EPYC, Intel Xeon).", "r²SCAN bands of a wire, in VASP (4 atoms): 355 s on 16 vCPUs (AMD EPYC).", "r²SCAN single point of a bulk crystal, in VASP (8 atoms): 244 s on 16 vCPUs (Intel Xeon).", "PBEsol bands of a wire, in VASP (4 atoms): 176 s on 16 vCPUs (Intel Xeon).", "PBEsol single point of a wire, in VASP (4 atoms): 35 s on 16 vCPUs (Intel Xeon).", "PBEsol single point of a bulk crystal, in VASP (8 atoms): 81 s on 16 vCPUs (AMD EPYC).", "RPBE bands of a wire, in VASP (4 atoms): 200 s on 16 vCPUs (AMD EPYC).", "RPBE single point of a wire, in VASP (4 atoms): 38 s on 16 vCPUs (AMD EPYC).", "RPBE single point of a bulk crystal, in VASP (8 atoms): 89 s on 16 vCPUs (AMD EPYC).", "PBEsol bands with spin–orbit coupling of a wire, in VASP (4 atoms): 279 s on 16 vCPUs (Intel Xeon)."]}